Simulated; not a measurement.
{"formula": "BaLaAgS3", "space_group": "Cmcm", "property": "Seebeck coefficient against doping and temperature", "of": {"carriers": "electrons"}, "method": {"name": "Boltzmann equation at a constant relaxation time, on HSE06's bands with spin–orbit coupling, as our own script fitted them to its levels and r²SCAN's", "program": "The DFT code and BoltzTraP2 26.3.1", "known_error": "In our only tests with gaps over 1 eV in r²SCAN, on three oxides and TiCoSb, whose gaps reach 2.2 eV, it fell short of all 14 measured coefficients, typically by a third. Our checks add no k-points between the lines that a note describes, so a value can occasionally be off by several times what they show, above all where many bands cross near an edge, as in a supercell."}, "notes": ["Each mass is that of one parabolic band with as many electrons and the same conductivity or Seebeck coefficient.", "The values without an axis are for grains of all orientations side by side.", "While one sign of carrier conducts, the coefficient depends on how the relaxation time changes with energy, and not on its length. The second set of values has scattering in proportion to the density of states, which in doped crystals missed measurements by more, nearly always falling short, and sometimes had the wrong sign.", "The highest power factor is sought among the dopings of 10¹⁷ to 10²¹ per cm³ that give the coefficient the carriers' own sign, and leave the Fermi level within 0.5 eV of the gap.", "Doping only moves the Fermi level in the static crystal's bands, which is crude at 10²¹ per cm³. Phonon drag and polarons are left out, and whether the crystal can be so doped or so heated isn't calculated.", "The remaining notes are on the crystal's structure and ground state.", "r²SCAN+rVV10 puts Cu's and Ag's filled d levels too high, so such a compound's gap is typically 0.6 to 1.1 eV too narrow, and can close."], "values": {"net_doping_per_cm3": [1e+18, 1e+19, 1e+20, 1e+21], "seebeck_coefficient_microvolt_per_K": {"300 K": [-458, -264, -99, -25], "600 K": [-549, -352, -168, -49], "900 K": [-603, -406, -216, -70]}, "seebeck_coefficient_with_scattering_by_density_of_states_microvolt_per_K": {"300 K": [-415, -222, -68, -11], "600 K": [-501, -305, -126, -23], "900 K": [-552, -355, -167, -37]}, "seebeck_coefficient_by_axis_microvolt_per_K": {"a": {"300 K": [-461, -266, -101, -27], "600 K": [-552, -356, -171, -54], "900 K": [-608, -411, -221, -79]}, "b": {"300 K": [-458, -263, -98, -22], "600 K": [-548, -351, -166, -40], "900 K": [-600, -402, -212, -56]}, "c": {"300 K": [-454, -260, -94, null], "600 K": [-542, -345, -161, null], "900 K": [-595, -398, -208, -66]}}, "conductivity_over_relaxation_time_1e18_per_ohm_m_s": {"300 K": [0.039, 0.39, 3.8, 34], "600 K": [0.038, 0.38, 3.8, 34], "900 K": [0.037, 0.37, 3.7, 33]}, "conductivity_over_relaxation_time_by_axis_1e18_per_ohm_m_s": {"a": {"300 K": [0.058, 0.58, 5.8, 56], "600 K": [0.058, 0.58, 5.8, 56], "900 K": [0.058, 0.58, 5.8, 56]}, "b": {"300 K": [0.033, 0.32, 3.2, 27], "600 K": [0.032, 0.32, 3.1, 26], "900 K": [0.031, 0.31, 3.0, 25]}, "c": {"300 K": [0.027, 0.26, 2.5, null], "600 K": [0.025, 0.25, 2.4, null], "900 K": [0.023, 0.23, 2.3, 19]}}, "fermi_level_above_the_conduction_band_bottom_eV": {"300 K": [-0.07, -0.01, 0.1, 0.44], "600 K": [-0.2, -0.08, 0.07, 0.43], "900 K": [-0.35, -0.17, 0.04, 0.42]}, "conductivity_mass_in_electron_masses": {"300 K": [0.72, 0.72, 0.73, 0.82], "600 K": [0.74, 0.74, 0.75, 0.83], "900 K": [0.76, 0.76, 0.77, 0.85]}, "seebeck_mass_in_electron_masses": {"300 K": [0.76, 0.76, 0.76, 0.85], "600 K": [0.77, 0.77, 0.78, 0.83], "900 K": [0.78, 0.78, 0.79, 0.81]}, "highest_power_factor_over_relaxation_time_1e10_W_per_m_K2_s": {"300 K": 3.9, "600 K": 11, "900 K": 20}, "doping_at_that_power_factor_per_cm3": {"300 K": 6e+19, "600 K": 2e+20, "900 K": 3e+20}, "seebeck_coefficient_at_that_power_factor_microvolt_per_K": {"300 K": -129, "600 K": -127, "900 K": -131}, "gap_of_these_bands_eV": 2.65}, "structure": {"cell": {"a": 4.239, "b": 13.673, "c": 10.716}, "sites": [["Ag", "4c", 0, 0.4719, 0.25], ["Ba", "4c", 0, 0.7474, 0.25], ["La", "4a", 0, 0, 0], ["S", "4c", 0, 0.0796, 0.25], ["S", "8f", 0, 0.3615, 0.0614]], "relaxed_in": "r²SCAN+rVV10", "starting_structure": "a calculated one from the Open Quantum Materials Database"}, "ground_state": {"method": "r²SCAN+rVV10", "program": "dft", "energy_above_hull_meV_per_atom": 0, "magnetic_order": "none"}, "notes_on_the_results": {"notes": ["The bands are r²SCAN's, corrected by a fit to HSE06's own levels at 37 k-points. Near the edges the fit misses a point that is left out of it by about 8 meV, on average.", "The bands have a gap of 2.65 eV, against a gap of 2.17 eV in r²SCAN with spin–orbit coupling. HSE06 places f bands only roughly, so these results would be unreliable if the narrow f bands of La lay near a band edge, which this calculation doesn't tell.", "Within 0.3 eV of their bottom, the conduction bands have minima at the zone-boundary point k = (0, 1, 0) (one valley). Here k is in the reciprocal axes of the conventional cell. Valleys with a barrier of under 15 meV between them count as one. Where two bands cross, the interpolation can make the crossing look like a valley.", "The sums count the calculated bands' states within 1.2 eV of the band edges, with BoltzTraP2's limit on the Fermi function's argument (fd._FD_XMAX) set to 60. For the second set, our script finds the mean squared velocity at each energy in bins of 0.005 meV, on up to eight randomly shifted k-meshes.", "BoltzTraP2 interpolated the bands from 388 k-points that symmetry leaves distinct, and misses further points near the edges by about 1 meV. The crystal's lattice planes lie up to 10.7 Å apart, so each k-point near a band edge was put on a line of 12 across the zone, at right angles to those planes. As a check, the sums were repeated with lines of half as many, and with a Fourier series that is smoother from one line to the next, each time with other random shifts. That changes the given tables of Seebeck coefficients and conductivities by 5% or less, with a coefficient's size taken as at least 86 μV/K and at most 500. Any that it changes by over 5%, or doesn't give, is null, as is an axis's coefficient wherever its conductivity is. So is any mass or power factor that rests on one, or itself changes by over 10%, or whose best doping isn't settled."]}, "run_times": {"this_property": ["r²SCAN single point, 2 runs (12 atoms): 19 s (48 k-points) and 38 s (144 k-points) on 4 vCPUs (AMD EPYC).", "r²SCAN single point with band energies, 3 runs (12 atoms, 48 k-points): from 21 s (bands at 8 k-points) to 39 s (bands at 52 k-points) on 4 vCPUs (AMD EPYC), summing to 83 s.", "r²SCAN+SOC single point with band energies, 6 runs (12 atoms, 48 k-points): from 9 s (bands at 6 k-points) to 38 s (bands at 105 k-points) on 16 vCPUs, summing to 2.2 min.", "Gaussian-process model of a hybrid's correction to the bands, 3 runs: 2 s each on 4 vCPUs (AMD EPYC), summing to 6 s.", "HSE06+SOC single point with band energies, 2 runs (12 atoms, 12 k-points, light settings): 71 s (bands at 13 k-points) and 93 s (bands at 18 k-points) on 16 vCPUs (AMD EPYC).", "r²SCAN+SOC single point with band energies, 2 runs (12 atoms, 48 k-points, bands at 114 k-points): 1.8 min each on 16 vCPUs (Intel Xeon).", "BoltzTraP2, band interpolation and Boltzmann transport, 3 runs (12 atoms, 13 bands): from 19 s (388 irreducible k-points) to 32 s (283 irreducible k-points) on 4 vCPUs (Intel Xeon), summing to 75 s.", "BoltzTraP2, band interpolation and search for valleys (12 atoms, 13 bands, 166 irreducible k-points): 3 s on 4 vCPUs (Intel Xeon).", "Together these used 2.5 vCPU-hours."]}}